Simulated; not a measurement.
{"formula": "MgGa2O4", "space_group": "R3m", "property": "effective masses", "method": {"name": "r²SCAN without spin–orbit coupling or phonons, as the bare bands' conductivity masses, averaged over each edge's carriers at 300 K", "program": "The DFT code and BoltzTraP2 26.3.1", "known_error": "We have no test on bands as narrow as its holes', whose masses depend strongly on the functional, and whose real carriers often hop as small polarons, while in our tests the electrons' masses of 12 semiconductors were 8% off HSE06's."}, "notes": ["A carrier's mass is the harmonic mean over directions.", "The distance to the next band is the least at one k-point, among the states within 0.1 eV of the edge.", "The remaining notes are on the crystal's structure and ground state.", "The gap in r²SCAN is typically 20 to 30% too narrow, by our tests."], "caution": "The crystal's structure or ground state is in some doubt; see the notes after the results.", "values": {"electron_mass_mₑ": 0.29, "electron_masses_by_direction_mₑ": {"in the ab plane": 0.29, "along c": 0.28}, "electron_density_of_states_mass_mₑ": 0.28, "effective_density_of_conduction_states_at_300_K_per_cm3": 3.8e+18, "conduction_bottom_at": "Γ", "distance_to_the_next_conduction_band_eV": 3.04, "hole_mass_mₑ": 4.3, "hole_masses_by_direction_mₑ": {"in the ab plane": 4.4, "along c": 4.0}, "hole_density_of_states_mass_mₑ": 4.6, "effective_density_of_valence_states_at_300_K_per_cm3": 2.5e+20, "valence_top_at": "Γ", "distance_to_the_next_valence_band_eV": 0.02}, "structure": {"cell": {"a": 5.879, "c": 14.365}, "sites": [["Mg", "3a", 0, 0, 0], ["Mg", "3a", 0, 0, 0.377], ["Ga", "3a", 0, 0, 0.6184], ["Ga", "9b", 0.1707, 0.8293, 0.8304], ["O", "3a", 0, 0, 0.2402], ["O", "3a", 0, 0, 0.7531], ["O", "9b", 0.1544, 0.8456, 0.0893], ["O", "9b", 0.1753, 0.8247, 0.5762]], "relaxed_in": "r²SCAN", "starting_structure": "a calculated one from the Materials Project"}, "ground_state": {"method": "r²SCAN", "program": "dft", "energy_above_hull_meV_per_atom": 33, "magnetic_order": "none"}, "notes_on_the_results": {"notes": ["The remaining notes are on the crystal's structure and ground state.", "The crystal lies 33 meV per atom above another structure of this formula, one from OQMD in space group P4_122."]}, "run_times": {"this_property": ["r²SCAN single point with band energies, 2 runs (14 atoms, 4×4×4 k-mesh): 14 s (bands at 61 k-points) and 17 s (bands at 44 k-points) on 4 vCPUs (AMD EPYC).", "r²SCAN single point with band energies, 4 runs (14 atoms, 4×4×4 k-mesh): from 12 s to 20 s (both of those: bands at 320 k-points) on 16 vCPUs (AMD EPYC), summing to 64 s.", "BoltzTraP2, band interpolation and Boltzmann transport (14 atoms, 9 bands, 614 irreducible k-points): 27 s on 4 vCPUs (AMD EPYC).", "Together these used 21 vCPU-minutes."]}}